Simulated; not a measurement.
{"formula": "Zr2TiSe6", "space_group": "C2/m", "property": "Seebeck coefficient against doping and temperature", "of": {"carriers": "electrons"}, "method": {"name": "Boltzmann equation at a constant relaxation time, on r²SCAN's bands with spin–orbit coupling and without rVV10", "program": "The DFT code and BoltzTraP2 26.3.1", "known_error": "In our tests on six undoped semimetals at 300 K, it had the wrong sign in four, and missed the measured coefficients by 9 to 177 μV/K. In later tests with the DFT code on ScAs and WSi₂, whose bands overlap by over 1 eV, it had the right signs, and missed their small coefficients by up to 7 μV/K. In our tests on 18 doped crystals with gaps under 1 eV in r²SCAN, it missed 76 measured coefficients by 24 μV/K in the median, and nine in ten by under 100."}, "notes": ["BoltzTraP2 interpolated the bands from 529 k-points that symmetry leaves distinct, and misses further points near the edges by about 2 meV.", "The undoped values hang on the gap, and the coefficient above all on the assumption that electrons and holes have the same relaxation time.", "Each mass is that of one parabolic band with as many electrons and the same conductivity or Seebeck coefficient. Those are of the electrons alone, and count the undoped crystal's own among them.", "The values without an axis are for grains of all orientations side by side. In so low a symmetry the axes are the conductivity's principal ones, which are found anew at each doping and temperature.", "While one sign of carrier conducts, the coefficient depends on how the relaxation time changes with energy, and not on its length. The second set of values has scattering in proportion to the density of states, which in doped crystals missed measurements by more, nearly always falling short, and sometimes had the wrong sign.", "Doping only moves the Fermi level in the static crystal's bands, which is crude at 10²¹ per cm³. Phonon drag and polarons are left out, and whether the crystal can be so doped or so heated isn't calculated."], "caution": "Some of these results are doubtful; see the notes after them.", "values": {"net_doping_per_cm3": [1e+18, 1e+19, 1e+20, 1e+21], "seebeck_coefficient_microvolt_per_K": {"300 K": [18, -285, -208, -71], "600 K": [47, 11, -202, -118], "900 K": [47, 38, -60, -144]}, "seebeck_coefficient_with_scattering_by_density_of_states_microvolt_per_K": {"300 K": [197, 49, -122, -41], "600 K": [128, 128, 34, -76], "900 K": [110, 110, 95, -68]}, "seebeck_coefficient_by_axis_microvolt_per_K": {"best conducting": {"300 K": [-46, -309, -212, -78], "600 K": [-32, -71, -238, -122], "900 K": [-29, -40, -132, -145]}, "second": {"300 K": [95, -243, -206, -67], "600 K": [86, 56, -174, -123], "900 K": [75, 67, -26, -155]}, "third": {"300 K": [44, -276, -187, -29], "600 K": [181, 157, -92, -68], "900 K": [182, 179, 126, -76]}}, "conductivity_over_relaxation_time_1e18_per_ohm_m_s": {"300 K": [0.33, 0.5, 4.0, 31], "600 K": [2.9, 2.8, 4.1, 29], "900 K": [7.6, 7.5, 7.5, 26]}, "conductivity_over_relaxation_time_by_axis_1e18_per_ohm_m_s": {"best conducting": {"300 K": [0.49, 0.85, 7.0, 61], "600 K": [4.1, 4.1, 7.3, 56], "900 K": [10, 10, 12, 50]}, "second": {"300 K": [0.37, 0.45, 3.5, 26], "600 K": [3.1, 3.0, 3.7, 24], "900 K": [8.0, 7.8, 7.3, 23]}, "third": {"300 K": [0.11, 0.18, 1.4, 7.6], "600 K": [1.5, 1.4, 1.4, 6.1], "900 K": [4.3, 4.2, 3.2, 5.1]}}, "undoped_seebeck_coefficient_microvolt_per_K": {"300 K": 74, "600 K": 51, "900 K": 48}, "undoped_seebeck_coefficient_with_scattering_by_density_of_states_microvolt_per_K": {"300 K": 196, "600 K": 128, "900 K": 110}, "undoped_seebeck_coefficient_by_axis_microvolt_per_K": {"best conducting": {"300 K": 12, "600 K": -28, "900 K": -28}, "second": {"300 K": 138, "600 K": 89, "900 K": 76}, "third": {"300 K": 110, "600 K": 183, "900 K": 182}}, "undoped_conductivity_over_relaxation_time_1e18_per_ohm_m_s": {"300 K": 0.34, "600 K": 2.9, "900 K": 7.6}, "undoped_conductivity_over_relaxation_time_by_axis_1e18_per_ohm_m_s": {"best conducting": {"300 K": 0.5, "600 K": 4.1, "900 K": 10}, "second": {"300 K": 0.41, "600 K": 3.2, "900 K": 8.0}, "third": {"300 K": 0.12, "600 K": 1.5, "900 K": 4.3}}, "undoped_carriers_of_each_sign_per_cm3": {"300 K": 2.5e+18, "600 K": 2.8e+19, "900 K": 8.5e+19}, "fermi_level_above_the_conduction_band_bottom_eV": {"300 K": [-0.07, -0.04, 0.03, 0.15], "600 K": [-0.1, -0.09, -0.03, 0.13], "900 K": [-0.13, -0.12, -0.08, 0.1]}, "conductivity_mass_in_electron_masses": {"300 K": [0.68, 0.69, 0.71, 0.9], "600 K": [0.83, 0.83, 0.84, 0.98], "900 K": [0.97, 0.97, 0.98, 1.1]}, "seebeck_mass_in_electron_masses": {"300 K": [2.1, 2.1, 2.2, 2.4], "600 K": [2.3, 2.3, 2.3, 2.2], "900 K": [2.2, 2.2, 2.2, 2.1]}, "highest_power_factor_over_relaxation_time_1e10_W_per_m_K2_s": {"300 K": 20, "600 K": 43, "900 K": 54}, "doping_at_that_power_factor_per_cm3": {"300 K": 3e+20, "600 K": 6e+20, "900 K": 1e+21}, "seebeck_coefficient_at_that_power_factor_microvolt_per_K": {"300 K": -136, "600 K": -152, "900 K": -144}, "gap_of_these_bands_eV": 0.1}, "structure": {"cell": {"a": 13.891, "b": 3.715, "c": 8.901, "beta": 106.15}, "sites": [["Zr", "4i", 0.3341, 0, 0.6718], ["Ti", "2a", 0, 0, 0], ["Se", "4i", 0.0231, 0, 0.2966], ["Se", "4i", 0.3091, 0, 0.3594], ["Se", "4i", 0.3673, 0, 0.9812]], "relaxed_in": "r²SCAN+rVV10", "starting_structure": "a calculated one from the Alexandria database"}, "ground_state": {"method": "r²SCAN+rVV10", "program": "dft", "energy_above_hull_meV_per_atom": 16, "magnetic_order": "none"}, "notes_on_the_results": {"notes": ["The undoped crystal's own electrons and holes change the coefficient by 10 μV/K or more up to 10¹⁹ per cm³ at 300 K, up to 10²⁰ at 600 K and up to 10²⁰ at 900 K, and the second set's often at heavier doping and lower temperature too. Those values, of which some even have their sign reversed, hang on the gap, and on giving electrons and holes the same relaxation time. r²SCAN usually makes a gap too narrow. HSE06 gives these bands a gap of 0.47 eV.", "The bands have a gap of 0.10 eV, against a gap of 0.25 eV without spin–orbit coupling. A narrow gap or an overlap can change much with the method, and these results with it.", "Within 0.3 eV of their bottom, the conduction bands have minima at the zone-boundary point k = (0, 0, 0.5) (one valley), at the zone-boundary point k = (0.5, 0.5, 0) (2 valleys, 0.02 eV higher) and at a point near k = (1, 0.37, 0) (2 valleys, 0.24 eV higher). Here k is in the reciprocal axes of the conventional cell. Valleys with a barrier of under 15 meV between them count as one.", "The highest power factor is sought among the dopings of 10¹⁷ to 10²¹ per cm³ that give the coefficient the carriers' own sign, and leave the Fermi level within 0.5 eV of the gap. At 900 K it is still rising at one of those limits.", "The remaining notes are on the crystal's structure and ground state.", "In r²SCAN+rVV10, a gap as narrow as this crystal's is often half the real one, or less."]}, "run_times": {"this_property": ["r²SCAN single point, 2 runs (9 atoms): 23 s (48 k-points) and 50 s (200 k-points) on 4 vCPUs (AMD EPYC).", "r²SCAN single point with band energies (9 atoms, 120 k-points, bands at 139 k-points): 12 s on 16 vCPUs (AMD EPYC).", "r²SCAN single point with band energies (9 atoms, 120 k-points, bands at 20 k-points): 13 s on 4 vCPUs (AMD EPYC).", "r²SCAN+SOC single point with band energies, 3 runs (9 atoms, 96 k-points): from 58 s (bands at 58 k-points) to 2.3 min (bands at 244 k-points) on 16 vCPUs (Intel Xeon), summing to 4.4 min.", "BoltzTraP2, band interpolation and Boltzmann transport (9 atoms, 10 bands, 529 irreducible k-points): 6 s on 4 vCPUs (AMD EPYC).", "BoltzTraP2, band interpolation and search for valleys (9 atoms, 10 bands, 529 irreducible k-points): 5 s on 4 vCPUs (AMD EPYC).", "Together these used 80 vCPU-minutes."]}}